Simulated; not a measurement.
{"formula": "Ta3Ge", "space_group": "P4_2/n", "property": "surface energy and work function", "of": {"face": "(1 0 0)", "termination": "Ta, with Ge at 0.11 Å and Ta at 0.69 Å beneath it as cut"}, "method": {"name": "r²SCAN on a slab", "program": "dft", "known_error": "In our r²SCAN tests, work functions were 0.2 eV too low on average and up to 0.7 (37 faces of 16 crystals), and five elements' mean surface energies within 21% of measurement; compounds' are untested."}, "notes": ["The surface stress is rough: in our test on one face of a metal, it went from 0.8 to 1.9 N/m with the mesh and the thickness.", "The cut breaks 37.2 Ta–Ta (2.68 to 3.61 Å) and 14.9 Ta–Ge (2.61 to 2.68 Å) bonds per nm², for the two new faces together.", "The slab is bare and stoichiometric. A learned potential (PET-OMat) chose its cut and starting positions, from which r²SCAN relaxed it. A reconstruction may have been missed, and no other thickness was tried.", "The values leave out spin–orbit coupling."], "caution": "The crystal's structure or ground state is in some doubt; see the notes after the results.", "values": {"surface_energy_J_per_m2": 2.64, "work_function_eV": 4.05, "tensile_surface_stress_averaged_over_directions_N_per_m": 1.5, "outer_atoms_move_out_from_slab_middle_A": {"Ta": -0.35}}, "structure": {"origin_choice": 2, "cell": {"a": 10.254, "c": 5.249}, "sites": [["Ta", "8g", 0.0375, 0.562, 0.2349], ["Ta", "8g", 0.1007, 0.2323, 0.03], ["Ta", "8g", 0.151, 0.6647, 0.7169], ["Ge", "8g", 0.0463, 0.2213, 0.5336]], "relaxed_in": "r²SCAN", "starting_structure": "a calculated one from the Materials Project", "slab": {"atoms": 32, "thickness_A": 10.3, "surface_cell": {"a": 5.25, "b": 10.25, "gamma": 90.0}}}, "ground_state": {"method": "r²SCAN", "program": "dft", "energy_above_hull_meV_per_atom": 0, "magnetic_order": "none"}, "notes_on_the_results": {"notes": ["The remaining notes are on the crystal's structure and ground state.", "Only estimates put some other structures of this formula higher, so one may still be lower. They rest partly on a stored DFT result in the DFT code's r²SCAN+rVV10, shifted by a fit to the scale of the DFT code's r²SCAN, and partly on a structure that a learned potential relaxed, and DFT didn't."]}, "run_times": {"this_property": ["The learned potential PET-OMat, first guess at the structure, which DFT may not use (32 atoms): 8 s on 4 vCPUs (Intel Xeon).", "The learned potential PET-OMat, screening and relaxations of candidate slabs, 4 runs: from 46 s (at most 112 atoms, 1 face) to 4.5 min (at most 112 atoms, 10 faces) on 16 vCPUs, summing to 9.2 min.", "r²SCAN relaxation in a fixed cell, 4 runs (cell with vacuum): from 74 s (64 atoms, 21 k-points, 6 steps) to 5.4 min (64 atoms, 16 k-points, 11 steps) on 16 vCPUs (AMD EPYC), summing to 11 min.", "r²SCAN single point (64 atoms, 44 k-points, cell with vacuum): 5 s on one H100 GPU.", "r²SCAN single point, 2 runs (32 atoms): 2.8 min (396 k-points) and 3.2 min (462 k-points) on 4 vCPUs (Intel Xeon 6975P-C).", "r²SCAN single point, 4 runs: from 62 s (32 atoms, 66 k-points, cell with vacuum) to 2.2 min (64 atoms, 36 k-points, cell with vacuum) on 16 vCPUs (AMD EPYC), summing to 6.3 min.", "Together these used 7.6 vCPU-hours and 5 s of an H100.", "These runs were for 4 cuts of its faces together."]}}